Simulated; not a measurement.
{"material": "monolayer ZrSe₂ on In(101)", "family": "contacts to monolayer semiconductors", "design": {"channel": "ZrSe2", "contact": "In", "face": null}, "system": "monolayer ZrSe₂ on In(101)", "channel": "ZrSe₂", "contact": "In", "contact_structure": "body-centred tetragonal", "contact_face": "(101)", "method": "One unstrained sheet on a slab of the contact, relaxed in r²SCAN+rVV10 by our DFT code, with 0.1 eV of Gaussian smearing, from a structure that the learned potential PET-MAD had chosen and relaxed. The free sheet's HSE06 band edges, with spin–orbit shifts from r²SCAN in VASP, are placed by the electrostatic potential at the sheet's innermost atoms. The values are the cells' weighted mean.", "check_against_measurements": {"summary": "Against published spectra of 18 monolayers on clean conductors (such as those of Bruix et al.), hole barriers were 0.20 eV off (root mean square, and 0.64 at worst), and the change from one channel to another 0.13 eV off, while three monolayer transistors' electron barriers (Xing et al. and Liu et al.) were 0.16 to 0.63 eV under the calculated ones. The change from one contact to another is much less sure: in those spectra it was 0.23 eV off, no better than predicting no change (0.20), and in devices, mostly of thicker flakes that were calculated as one sheet, it was 0.34 eV off against 0.42, a gain that rests on one laboratory's series, with only 5 of 14 large calculated changes measured at half their size or more. One more measured contact gave no result, as its relaxation didn't settle. A later comparison, with one spectrum each of MoSSe, WSSe, PtTe₂, phosphorene, arsenene and PbI₂ (such as that of Sakano et al.), was worse: their hole barriers were 0.38 eV off (0.73 for phosphorene), and a change of channel 0.41 eV, against 0.73 for predicting none. Beyond those, only the dichalcogenides of Mo and W, PtSe₂, InSe and GaSe were compared. The other properties, the metallic compounds and most of the other contacts weren't.", "properties": {"electron barrier": {"bar": "missed, with an error of 0.23 eV in a change of contact in spectra, against 0.20 for predicting no change, though it met the bar in devices and, over all the spectra, for a change of channel", "least_change_taken_as_resolved": "0.45 eV"}, "hole barrier": {"bar": "missed, with an error of 0.23 eV in a change of contact in spectra, against 0.20 for predicting no change, though it met the bar in devices and, over all the spectra, for a change of channel", "least_change_taken_as_resolved": "0.45 eV"}}, "failed": {"a barrier's change between two contacts, against spectra": "an error in a change of 0.23 eV, against a bar of 0.40 and 0.20 for predicting no change, though it beat that against devices"}}, "limits": "This is an ideal, clean and static contact to an undoped sheet, unlike a metal that is evaporated straight onto one. The free sheet's edges are moved rigidly, which leaves out the contact's screening of the gap and the mixing of their states. Barriers read from transistors can be far lower. Only pure Fe, Co and Ni have spin, and no charge density wave is looked for, though a contact's free top layer can relax into one. The sheet can shift one thin slab's work function by up to about 0.3 eV.", "caution": "Some of these results are doubtful; see the notes after them.", "definitions": "The electron barrier is the sheet's conduction edge less the Fermi level, and the hole barrier the Fermi level less its valence edge. The spacing is between the two facing planes of atoms. The work of separation parts the two without letting either relax.", "free_sheet": {"structure": "1T", "lattice_A": [3.792, 3.792], "ionisation_energy_eV": 6.015, "electron_affinity_eV": 4.972}, "values": {"electron_barrier_eV": 0.204, "hole_barrier_eV": 0.838, "work_function_of_slab_underside_eV": 3.93, "vacuum_level_change_on_adding_sheet_eV": 1.118, "rigid_work_of_separation_J_per_m2": 0.546, "spacing_between_outer_planes_A": 2.984}, "cells": [{"contact_thickness": "4 planes", "contact_strains": [0.0231, -0.0401], "area_A2": 37.36, "weight": 0.5, "values": {"electron_barrier_eV": 0.203, "hole_barrier_eV": 0.84, "work_function_of_slab_underside_eV": 3.896, "vacuum_level_change_on_adding_sheet_eV": 1.13, "rigid_work_of_separation_J_per_m2": 0.585, "spacing_between_outer_planes_A": 2.966}, "largest_force_eV_per_A": 0.012, "structure_from_learned_potential": {"cell_A": [[0.0, 6.568, 0.0], [-5.688, -3.284, 0.0], [0.0, 0.0, 28.402]], "symbols": ["Zr", "Se", "Se", "Zr", "Se", "Se", "Zr", "Se", "Se", "In", "In", "In", "In", "In", "In", "In", "In", "In", "In", "In", "In", "In", "In", "In", "In"], "positions_A": [[-9.328, 3.303, 19.859], [-9.333, 5.498, 21.402], [-7.44, 4.401, 18.241], [-5.536, 3.301, 19.835], [-5.533, 5.482, 21.402], [-3.627, 4.403, 18.243], [-7.43, 6.586, 19.856], [-7.42, 8.78, 21.402], [-5.532, 7.667, 18.241], [0.166, 3.419, 15.3], [-2.566, 1.585, 15.309], [0.172, -0.0, 15.063], [-2.8, -1.69, 15.314], [-1.669, 3.284, 12.426], [-4.513, 1.642, 12.426], [-1.669, 0.0, 12.426], [-4.513, -1.642, 12.426], [-3.338, 3.284, 9.744], [-0.494, 4.926, 9.744], [-3.338, 0.0, 9.744], [-0.494, 1.642, 9.744], [-5.008, 3.284, 7.0], [-2.163, 4.926, 7.0], [-5.008, 0.0, 7.0], [-2.163, 1.642, 7.0]]}, "structure_after_dft": {"cell_A": [[0.0, 6.568, 0.0], [-5.688, -3.284, 0.0], [0.0, 0.0, 28.402]], "symbols": ["Zr", "Se", "Se", "Zr", "Se", "Se", "Zr", "Se", "Se", "In", "In", "In", "In", "In", "In", "In", "In", "In", "In", "In", "In", "In", "In", "In", "In"], "positions_A": [[-9.324, 3.302, 19.823], [-9.339, 5.502, 21.349], [-7.45, 4.407, 18.187], [-5.531, 3.301, 19.764], [-5.533, 5.474, 21.349], [-3.615, 4.412, 18.185], [-7.427, 6.587, 19.816], [-7.411, 8.785, 21.35], [-5.53, 7.657, 18.185], [0.17, 3.314, 15.253], [-2.658, 1.629, 15.267], [0.172, 0.001, 15.088], [-2.71, -1.637, 15.27], [-1.669, 3.284, 12.469], [-4.513, 1.642, 12.469], [-1.669, 0.0, 12.469], [-4.513, -1.642, 12.469], [-3.338, 3.284, 9.763], [-0.494, 4.926, 9.763], [-3.338, 0.0, 9.763], [-0.494, 1.642, 9.763], [-5.008, 3.284, 7.083], [-2.163, 4.926, 7.083], [-5.008, 0.0, 7.083], [-2.163, 1.642, 7.083]]}}, {"contact_thickness": "5 planes", "contact_strains": [0.0231, -0.0401], "area_A2": 37.36, "weight": 0.5, "values": {"electron_barrier_eV": 0.205, "hole_barrier_eV": 0.837, "work_function_of_slab_underside_eV": 3.964, "vacuum_level_change_on_adding_sheet_eV": 1.106, "rigid_work_of_separation_J_per_m2": 0.507, "spacing_between_outer_planes_A": 3.002}, "largest_force_eV_per_A": 0.01, "structure_from_learned_potential": {"cell_A": [[0.0, 6.568, 0.0], [-5.688, -3.284, 0.0], [0.0, 0.0, 31.162]], "symbols": ["Zr", "Se", "Se", "Zr", "Se", "Se", "Zr", "Se", "Se", "In", "In", "In", "In", "In", "In", "In", "In", "In", "In", "In", "In", "In", "In", "In", "In", "In", "In", "In", "In"], "positions_A": [[-9.334, 3.31, 22.62], [-9.34, 5.506, 24.162], [-7.448, 4.41, 21.002], [-5.541, 3.309, 22.594], [-5.54, 5.489, 24.162], [-3.632, 4.412, 21.002], [-7.437, 6.594, 22.617], [-7.426, 8.789, 24.162], [-5.538, 7.674, 21.002], [0.165, 3.417, 18.059], [-2.575, 1.595, 18.068], [0.168, 0.007, 17.83], [-2.793, -1.682, 18.07], [-1.669, 3.284, 15.184], [-4.513, 1.642, 15.184], [-1.669, 0.0, 15.184], [-4.513, -1.642, 15.184], [-3.338, 3.284, 12.462], [-0.494, 4.926, 12.462], [-3.338, 0.0, 12.462], [-0.494, 1.642, 12.462], [-5.008, 3.284, 9.76], [-2.163, 4.926, 9.76], [-5.008, 0.0, 9.76], [-2.163, 1.642, 9.76], [-0.988, 0.0, 7.0], [-3.832, -1.642, 7.0], [-0.988, 3.284, 7.0], [-3.832, 1.642, 7.0]]}, "structure_after_dft": {"cell_A": [[0.0, 6.568, 0.0], [-5.688, -3.284, 0.0], [0.0, 0.0, 31.162]], "symbols": ["Zr", "Se", "Se", "Zr", "Se", "Se", "Zr", "Se", "Se", "In", "In", "In", "In", "In", "In", "In", "In", "In", "In", "In", "In", "In", "In", "In", "In", "In", "In", "In", "In"], "positions_A": [[-9.331, 3.311, 22.577], [-9.343, 5.508, 24.113], [-7.453, 4.415, 20.949], [-5.538, 3.31, 22.53], [-5.538, 5.484, 24.113], [-3.624, 4.416, 20.95], [-7.434, 6.595, 22.574], [-7.421, 8.792, 24.113], [-5.537, 7.668, 20.949], [0.152, 3.332, 17.969], [-2.655, 1.628, 17.972], [0.152, -0.002, 17.872], [-2.741, -1.645, 17.977], [-1.669, 3.284, 15.194], [-4.513, 1.642, 15.194], [-1.669, 0.0, 15.194], [-4.513, -1.642, 15.194], [-3.338, 3.284, 12.492], [-0.494, 4.926, 12.492], [-3.338, 0.0, 12.492], [-0.494, 1.642, 12.492], [-5.008, 3.284, 9.803], [-2.163, 4.926, 9.803], [-5.008, 0.0, 9.803], [-2.163, 1.642, 9.803], [-0.988, 0.0, 7.094], [-3.832, -1.642, 7.094], [-0.988, 3.284, 7.094], [-3.832, 1.642, 7.094]]}}], "notes_on_the_results": {"known_limit": "For monolayer ZrSe₂ on In(101), the barriers depend on where in the sheet its HSE06 edges are lined up. If r²SCAN+rVV10's potential is read at the face that is away from the contact, in place of the innermost atoms, the electron barrier is about 0.14 eV lower, and the hole barrier as much higher, which is 14% of the sheet's gap. Which reading is the better is untested here, so that is an uncertainty, and not a correction. Both come from the same runs of our DFT code, and differ because the contact doesn't shift the potential evenly through the sheet.", "notes": ["in the slab's own method the sheet's conduction edge lies at +0.03 eV from the Fermi level, so with 0.1 eV of smearing electrons enter that band and hold the Fermi level there; the electron barrier uses HSE06's edge with its spin–orbit shift, which lies at +0.18 eV from that one"]}, "run_times": ["starting structure from the learned potential PET-MAD, 2 runs (25 to 29 atoms): 24 to 28 s each on 16 vCPUs (AMD EPYC).", "r²SCAN+rVV10 relaxation in our DFT code, 2 runs (25 to 29 atoms): 75 to 107 s each on 16 vCPUs (AMD EPYC).", "r²SCAN+rVV10 single point in our DFT code, 2 runs (25 to 29 atoms): 69 to 127 s each on 16 vCPUs (AMD EPYC, Intel Xeon).", "r²SCAN+rVV10 single points on the whole and its two parts in our DFT code, 2 runs (25 to 29 atoms): 78 to 223 s each on 16 vCPUs (AMD EPYC, Intel Xeon)."]}